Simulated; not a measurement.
{"formula": "K2UI4Br2", "space_group": "C2/m", "property": "band gap", "method": {"name": "HSE06, without phonons or spin–orbit coupling", "program": "dft", "known_error": "We have no test on such magnets, and in our tests on four magnetic dioxides of actinides HSE06 missed the measured gap by 0.3 eV on average."}, "notes": ["Whether the gap is direct is judged in the zone of the magnetic cell, which is twice as large as the crystal's primitive cell and folds its bands.", "Spin–orbit coupling, which is left out, splits a partly filled f shell, and may change this gap markedly.", "The remaining notes are on the crystal's structure and ground state.", "The ground state's moments on uranium are the spins alone, without the orbital moments that spin–orbit coupling brings. The real moments on uranium, and their order, may be quite different, or they may vanish.", "r²SCAN+U can choose the wrong magnetic order, or give one to a crystal that really has none."], "caution": "The crystal's structure or ground state is in some doubt; see the notes after the results.", "structure": {"cell": {"a": 13.666, "b": 8.374, "c": 8.329, "beta": 125.7}, "sites": [["K", "4i", 0.2403, 0, 0.7403], ["U", "2a", 0, 0, 0], ["I", "8j", 0.0497, 0.2525, 0.3003], ["Br", "4i", 0.24, 0, 0.1402]], "relaxed_in": "r²SCAN+U (U = 1 eV on uranium)", "starting_structure": "a calculated one, made by putting other elements into a structure from the Materials Project or the Crystallography Open Database and relaxing it with the learned potential PET-OMat"}, "values": {"band_gap_eV": 2.7, "gap_type": "indirect, but nearly direct", "least_direct_gap_eV": 2.73, "band_gap_with_spin_orbit_eV": null, "sizes_of_the_largest_moments_within_atomic_spheres_μB": {"U": 1.95}}, "ground_state": {"method": "r²SCAN+U", "program": "dft", "energy_above_hull_meV_per_atom": 22, "band_gap_eV": 1.59, "band_gap_with_spin_orbit_eV": 1.29, "magnetic_order": "antiferromagnetic", "kind_of_order_is_decided_in_this_method": false}, "notes_on_the_results": {"notes": ["HSE06 with spin–orbit coupling isn't set up here for magnets. The change that the coupling makes in r²SCAN+U would leave a gap of 2.40 eV, but what it does to this partly filled shell there needn't hold in HSE06.", "The remaining notes are on the crystal's structure and ground state.", "Started from a learned potential's guess instead, DFT relaxes the crystal into another form, with space group P-1 and 42.92 Å³ per atom, which is 14 meV per atom lower, and which the energy above the hull doesn't count.", "The magnetic order is undecided, since the lowest states are too close to rank with confidence. The spins lie 8.0 Å or more apart and hardly couple, so they would be paramagnetic at all but the lowest temperatures.", "The gap depends on the order: in r²SCAN+U and on the same k-points, another state, with a net moment of 2.0 μB per formula unit, has a gap that is 0.14 eV narrower."]}, "run_times": {"this_property": ["HSE06 single point with band energies, with its SCF unconverged, 2 runs (18 atoms, 12 k-points, bands at 6 k-points, spin-polarised): 1.8 to 3.9 min each on 32 vCPUs (Intel Xeon).", "PBEsol+U single point, 2 runs (18 atoms, 4 k-points, spin-polarised): 18 s to 4.1 min each on 4 vCPUs (Intel Xeon).", "PBEsol+U search for the lowest filling of the orbitals (18 atoms, 4 k-points, spin-polarised, light settings): 6.8 min on 4 vCPUs (Intel Xeon).", "HSE06 single point with band energies (18 atoms, 12 k-points, bands at 6 k-points, spin-polarised): 73 min on 32 vCPUs (Intel Xeon).", "Together these used 43 vCPU-hours."]}}